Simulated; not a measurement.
{"material": "amorphous Ga₀.₉Hf₀.₁O₁.₃₃N₀.₁₅ on Ge", "family": "amorphous insulators on silicon, germanium and other cubic channels", "design": {"channel": "Ge", "host": "Ga", "guest": "Hf", "share": 0.1, "nitrogen": 0.1}, "what": "one periodic stack of amorphous Ga₀.₉Hf₀.₁O₁.₃₃N₀.₁₅ and Ge(001), with two interfaces", "formula": "Ga54Hf6Ge88N10O94", "method": "A stack is periodic, with two abrupt interfaces on Ge(001), and has no native oxide, interlayer, hydrogen or fixed charge. The insulator has just enough extra anions to take the electrons of the faces' cut bonds. The insulator was melted and quenched between the faces by the learned potential PET-MAD, with every mass set to 25 u, under restraints that keep the channel whole, its back bonds free of anions, the anions apart and the film unpolarised. Then r²SCAN relaxed it for up to about eight steps at one k-point, with the channel's inner planes held, and lined up the two sides by the potentials at their atoms. The insulator's edges are medians over 6 cells of the glass alone, which PET-MAD quenched and r²SCAN relaxed. They are from PBE0 with 1/ε∞ of exact exchange, in one snapshot of PET-MAD's zero-point and 300 K vibrations. The channel's edges are HSE06's at r²SCAN's lattice, with the valence edge raised as spin–orbit coupling raises r²SCAN's. The code is our DFT code, but for the channel's lattice and spin–orbit shift and the glass's ε∞, which are VASP's.", "check_against_measurements": {"summary": "This method failed its check, against internal photoemission from one group on 12 channels and photoemission from seven groups on silicon. Between channels, a change in the insulator's conduction edge over the channel's valence edge was 0.68 eV off (root mean square), where 0.5 was allowed and predicting no change gives 0.70. A change of insulator was 0.69 eV off for electrons, against 0.64, and 0.87 for holes, against 0.92. Without silica, both were about twice as far off as predicting no change. Against internal photoemission, the conduction edges of insulators other than silica lay 0.5 eV too low on silicon, on average, and 0.5 eV too high on germanium. Barriers for holes were 0.7 eV too high on average, and Al₂O₃'s and HfO₂'s on silicon 0.9 to 2.3 eV too high. Nine of the alloy channels weren't compared, SiGe among them. The channel's gap, which the barrier for electrons subtracts, is unchecked, as are the density, the permittivity and the bonds.", "properties": {}}, "caveats": ["The potential feels no long-range field, and it sets where the ions near the interface end up, and so the interface's dipole. Melting eight pairs again in r²SCAN moved their mean barriers by up to 0.7 eV, and the standard errors leave that out.", "A stack has a gap if r²SCAN gives it over 0.3 eV at its one k-point. The others are averaged in, and the mean is unsound if they are the majority.", "By our own rule, a cell is partly crystallised if its cations' strongest Bragg peak is over half a perfect crystal's. Glassy ones have 0.15 to 0.4 of it, and some lie between.", "The hybrid's gaps of these glasses can miss those of real films by about 2 eV either way. Silica's is 9.9 eV against a measured 8.9 (Afanas'ev and Stesmans, 2000)."], "this_stack": {"electron_barrier_ev": 0.735, "hole_barrier_ev": 2.992, "r2scan_gap_at_one_k_point_ev": 0.749}, "mean_of_all_stacks": {"electron_barrier_ev": 0.589, "hole_barrier_ev": 3.138, "percent_with_a_gap": 100.0}, "partly_crystallised": false, "strongest_bragg_peak_of_the_cations": 0.198, "mean_atom_of_the_channel_faces": {"bonds_to_insulator_anions": 2.062, "bonds_to_insulator_cations": 0.062, "bonds_along_the_face": 0.0, "share_with_under_four_bonds": 0.0}, "largest_force_left_ev_angstrom": 0.153, "quench_ps": 14.7, "structure_from_learned_potential": {"lattice_angstrom": [[11.361, 0.0, 0.0], [0.0, 11.361, 0.0], [0.0, 0.0, 32.665]], "sites_fractional": [["Ge", 0.9913, 0.9741, 0.4471], ["Ge", 0.2602, 0.2736, 0.4277], ["Ge", 0.983, 0.4732, 0.4295], ["Ge", 0.2829, 0.7583, 0.4329], ["Ge", 0.4721, 0.9969, 0.4348], ["Ge", 0.7896, 0.2547, 0.4378], ["Ge", 0.4889, 0.4618, 0.4378], ["Ge", 0.7611, 0.7655, 0.4422], ["Ge", 0.1209, 0.3749, 0.3848], ["Ge", 0.3706, 0.1281, 0.3883], ["Ge", 0.1254, 0.8637, 0.3962], ["Ge", 0.3921, 0.6151, 0.3919], ["Ge", 0.6336, 0.3592, 0.3948], ["Ge", 0.8934, 0.1161, 0.3939], ["Ge", 0.6251, 0.8802, 0.3964], ["Ge", 0.8675, 0.625, 0.3945], ["Ge", 0.9998, 0.2442, 0.3461], ["Ge", 0.2428, 0.9968, 0.3494], ["Ge", 0.996, 0.7469, 0.3503], ["Ge", 0.2533, 0.5047, 0.3476], ["Ge", 0.503, 0.2488, 0.3479], ["Ge", 0.7523, 0.0004, 0.351], ["Ge", 0.5064, 0.7526, 0.3496], ["Ge", 0.7449, 0.4984, 0.3502], ["Ge", 0.125, 0.125, 0.3043], ["Ge", 0.375, 0.375, 0.3043], ["Ge", 0.125, 0.625, 0.3043], ["Ge", 0.375, 0.875, 0.3043], ["Ge", 0.625, 0.125, 0.3043], ["Ge", 0.875, 0.375, 0.3043], ["Ge", 0.625, 0.625, 0.3043], ["Ge", 0.875, 0.875, 0.3043], ["Ge", 0.0, 0.0, 0.2608], ["Ge", 0.25, 0.25, 0.2608], ["Ge", 0.0, 0.5, 0.2608], ["Ge", 0.25, 0.75, 0.2608], ["Ge", 0.5, 0.0, 0.2608], ["Ge", 0.75, 0.25, 0.2608], ["Ge", 0.5, 0.5, 0.2608], ["Ge", 0.75, 0.75, 0.2608], ["Ge", 0.125, 0.375, 0.2174], ["Ge", 0.375, 0.125, 0.2174], ["Ge", 0.125, 0.875, 0.2174], ["Ge", 0.375, 0.625, 0.2174], ["Ge", 0.625, 0.375, 0.2174], ["Ge", 0.875, 0.125, 0.2174], ["Ge", 0.625, 0.875, 0.2174], ["Ge", 0.875, 0.625, 0.2174], ["Ge", 0.0, 0.25, 0.1739], ["Ge", 0.25, 0.0, 0.1739], ["Ge", 0.0, 0.75, 0.1739], ["Ge", 0.25, 0.5, 0.1739], ["Ge", 0.5, 0.25, 0.1739], ["Ge", 0.75, 0.0, 0.1739], ["Ge", 0.5, 0.75, 0.1739], ["Ge", 0.75, 0.5, 0.1739], ["Ge", 0.125, 0.125, 0.1304], ["Ge", 0.375, 0.375, 0.1304], ["Ge", 0.125, 0.625, 0.1304], ["Ge", 0.375, 0.875, 0.1304], ["Ge", 0.625, 0.125, 0.1304], ["Ge", 0.875, 0.375, 0.1304], ["Ge", 0.625, 0.625, 0.1304], ["Ge", 0.875, 0.875, 0.1304], ["Ge", 0.0049, 0.9964, 0.0836], ["Ge", 0.2581, 0.2468, 0.0884], ["Ge", 0.9991, 0.5038, 0.0871], ["Ge", 0.2526, 0.7533, 0.0855], ["Ge", 0.5011, 0.9975, 0.085], ["Ge", 0.7575, 0.247, 0.0856], ["Ge", 0.5037, 0.4981, 0.0861], ["Ge", 0.7544, 0.7525, 0.0847], ["Ge", 0.1442, 0.386, 0.05], ["Ge", 0.3757, 0.1251, 0.0425], ["Ge", 0.1388, 0.8801, 0.0383], ["Ge", 0.3956, 0.641, 0.0439], ["Ge", 0.6367, 0.3784, 0.0433], ["Ge", 0.889, 0.1305, 0.0398], ["Ge", 0.6389, 0.886, 0.0402], ["Ge", 0.8834, 0.6303, 0.0405], ["Ge", 0.0135, 0.2839, 0.0054], ["Ge", 0.245, 0.0254, 0.9922], ["Ge", 0.0333, 0.7323, 0.9964], ["Ge", 0.2555, 0.5235, 0.0059], ["Ge", 0.5293, 0.2305, 0.0036], ["Ge", 0.7436, 0.0311, 0.9947], ["Ge", 0.5396, 0.7392, 0.997], ["Ge", 0.7467, 0.5134, 0.9982], ["Ga", 0.901, 0.5364, 0.8197], ["O", 0.6641, 0.2549, 0.6019], ["Ga", 0.1189, 0.2027, 0.7064], ["Ga", 0.2534, 0.8034, 0.8612], ["Ga", 0.6465, 0.8551, 0.6534], ["O", 0.63, 0.7247, 0.7586], ["O", 0.0013, 0.8578, 0.6729], ["O", 0.4499, 0.8797, 0.7696], ["O", 0.4303, 0.1981, 0.6394], ["Ga", 0.1824, 0.4051, 0.6562], ["O", 0.0311, 0.4846, 0.5387], ["O", 0.7728, 0.4814, 0.9445], ["Ga", 0.4148, 0.0119, 0.5285], ["Ga", 0.1524, 0.5664, 0.5067], ["O", 0.7578, 0.1589, 0.4793], ["O", 0.4913, 0.7795, 0.9473], ["O", 0.3893, 0.6389, 0.736], ["O", 0.8958, 0.3381, 0.6023], ["O", 0.1099, 0.2228, 0.5541], ["Ga", 0.9275, 0.411, 0.9378], ["O", 0.1707, 0.4983, 0.7041], ["Hf", 0.6279, 0.8996, 0.7644], ["Ga", 0.4356, 0.4397, 0.5321], ["O", 0.3633, 0.9843, 0.961], ["Hf", 0.3332, 0.7117, 0.5409], ["Ga", 0.7596, 0.7592, 0.8501], ["O", 0.5903, 0.0572, 0.7996], ["O", 0.3811, 0.9416, 0.6582], ["Ga", 0.0096, 0.0059, 0.6502], ["Ga", 0.7384, 0.4051, 0.5906], ["Ga", 0.1485, 0.0339, 0.856], ["O", 0.1474, 0.621, 0.983], ["O", 0.8305, 0.3686, 0.6914], ["O", 0.212, 0.3161, 0.8004], ["O", 0.4832, 0.0857, 0.5735], ["O", 0.3835, 0.2864, 0.544], ["N", 0.4574, 0.6473, 0.6578], ["Ga", 0.1693, 0.5552, 0.9222], ["N", 0.7037, 0.5167, 0.6352], ["Hf", 0.5364, 0.3681, 0.8355], ["Ga", 0.0683, 0.2148, 0.797], ["Ga", 0.4093, 0.2773, 0.6889], ["Ga", 0.0006, 0.7184, 0.8977], ["O", 0.367, 0.8852, 0.445], ["Ga", 0.5134, 0.68, 0.9009], ["O", 0.2633, 0.8752, 0.73], ["O", 0.4143, 0.1153, 0.7319], ["O", 0.9366, 0.6501, 0.7015], ["Ga", 0.3249, 0.571, 0.6882], ["Ga", 0.7496, 0.1137, 0.6124], ["Ga", 0.59, 0.8058, 0.552], ["O", 0.7929, 0.9713, 0.9495], ["O", 0.6894, 0.9102, 0.5304], ["O", 0.0984, 0.8838, 0.8441], ["O", 0.9692, 0.6462, 0.6232], ["Ga", 0.6858, 0.5732, 0.7754], ["Ga", 0.4945, 0.2625, 0.5898], ["Ga", 0.6354, 0.0158, 0.8514], ["O", 0.5286, 0.6458, 0.5517], ["O", 0.1339, 0.1083, 0.9695], ["O", 0.879, 0.8301, 0.8786], ["Ga", 0.4115, 0.9224, 0.9124], ["O", 0.775, 0.7749, 0.6707], ["Ga", 0.5404, 0.6758, 0.712], ["N", 0.5236, 0.5139, 0.8964], ["O", 0.7601, 0.4916, 0.5454], ["Ga", 0.9136, 0.2763, 0.655], ["O", 0.899, 0.3904, 0.9954], ["Ga", 0.6728, 0.4215, 0.6849], ["N", 0.3978, 0.3016, 0.8783], ["Hf", 0.8055, 0.0233, 0.5138], ["O", 0.7765, 0.0787, 0.868], ["Ga", 0.1568, 0.5767, 0.8309], ["O", 0.7764, 0.1966, 0.7449], ["Ga", 0.1357, 0.9619, 0.7484], ["Ga", 0.0354, 0.3543, 0.5723], ["Ga", 0.5572, 0.5965, 0.6125], ["O", 0.0752, 0.992, 0.6009], ["O", 0.5506, 0.8462, 0.6997], ["O", 0.6304, 0.1328, 0.9788], ["N", 0.8665, 0.1094, 0.6586], ["O", 0.2202, 0.6924, 0.6647], ["O", 0.3021, 0.5306, 0.5326], ["O", 0.5256, 0.0368, 0.8936], ["O", 0.2572, 0.7092, 0.483], ["O", 0.6453, 0.5456, 0.7187], ["O", 0.9823, 0.7817, 0.9497], ["Ga", 0.0929, 0.0536, 0.5515], ["O", 0.7048, 0.696, 0.486], ["Ga", 0.8692, 0.3281, 0.7504], ["O", 0.3173, 0.7871, 0.5924], ["O", 0.2641, 0.2709, 0.7209], ["O", 0.2132, 0.4759, 0.871], ["O", 0.1, 0.0477, 0.6992], ["O", 0.4469, 0.269, 0.7911], ["O", 0.6308, 0.2807, 0.8848], ["N", 0.5394, 0.474, 0.4891], ["Ga", 0.6923, 0.5197, 0.8975], ["O", 0.6273, 0.6157, 0.9845], ["O", 0.0846, 0.5568, 0.4575], ["O", 0.469, 0.2809, 0.9554], ["O", 0.8362, 0.0857, 0.5674], ["Ga", 0.0616, 0.7062, 0.6677], ["N", 0.1738, 0.0818, 0.79], ["O", 0.8552, 0.8909, 0.4617], ["O", 0.569, 0.512, 0.807], ["O", 0.4463, 0.8531, 0.5287], ["O", 0.2941, 0.4825, 0.9523], ["O", 0.2824, 0.9622, 0.8776], ["O", 0.8041, 0.9261, 0.7368], ["O", 0.1895, 0.2281, 0.4723], ["O", 0.672, 0.2824, 0.8083], ["O", 0.6248, 0.0487, 0.7216], ["Hf", 0.7997, 0.2616, 0.8586], ["O", 0.0817, 0.2739, 0.6568], ["Ga", 0.3102, 0.1892, 0.7725], ["O", 0.564, 0.3093, 0.7057], ["O", 0.5162, 0.4313, 0.5838], ["Ga", 0.4716, 0.0425, 0.6276], ["Ga", 0.2518, 0.2173, 0.523], ["Ga", 0.8263, 0.6252, 0.6557], ["Ga", 0.8726, 0.9781, 0.9016], ["Ga", 0.4191, 0.4141, 0.9226], ["O", 0.611, 0.7708, 0.607], ["O", 0.8248, 0.4654, 0.7743], ["Ga", 0.7837, 0.071, 0.7091], ["O", 0.6782, 0.6833, 0.8902], ["O", 0.8031, 0.4517, 0.8613], ["O", 0.6682, 0.8724, 0.8273], ["O", 0.4827, 0.07, 0.4819], ["O", 0.9061, 0.2688, 0.9087], ["O", 0.9271, 0.2546, 0.8173], ["Hf", 0.5932, 0.1922, 0.7599], ["Ga", 0.0568, 0.7724, 0.8071], ["O", 0.42, 0.7902, 0.8755], ["O", 0.2539, 0.0535, 0.5325], ["O", 0.0179, 0.0432, 0.8968], ["O", 0.635, 0.0101, 0.6343], ["O", 0.0698, 0.5077, 0.7894], ["Ga", 0.6555, 0.5632, 0.5134], ["O", 0.7946, 0.6601, 0.8081], ["O", 0.0242, 0.841, 0.7574], ["Ga", 0.2489, 0.3196, 0.8574], ["O", 0.0747, 0.3189, 0.9548], ["Ga", 0.897, 0.8096, 0.7154], ["O", 0.0077, 0.5425, 0.9198], ["Ga", 0.0619, 0.5913, 0.5824], ["Ga", 0.3539, 0.7793, 0.6448], ["Ga", 0.3323, 0.7623, 0.768], ["O", 0.1777, 0.7078, 0.901], ["Ga", 0.4092, 0.9545, 0.7175], ["O", 0.3453, 0.4146, 0.6626], ["Ga", 0.1359, 0.4156, 0.7516], ["O", 0.8878, 0.3691, 0.4551], ["O", 0.3589, 0.3788, 0.4487], ["Ga", 0.0596, 0.1835, 0.9218], ["N", 0.0302, 0.287, 0.7439], ["O", 0.1474, 0.2006, 0.8716], ["Ga", 0.5046, 0.1948, 0.9063], ["N", 0.0067, 0.6497, 0.8436], ["N", 0.2326, 0.7165, 0.8101], ["O", 0.1438, 0.6864, 0.5481], ["O", 0.1307, 0.4558, 0.607], ["O", 0.9953, 0.0173, 0.5038]]}, "structure_after_r2scan": {"lattice_angstrom": [[11.361, 0.0, 0.0], [0.0, 11.361, 0.0], [0.0, 0.0, 32.665]], "sites_fractional": [["Ge", 0.9774, 0.9713, 0.4439], ["Ge", 0.2527, 0.2717, 0.4262], ["Ge", 0.9753, 0.4732, 0.4285], ["Ge", 0.2709, 0.761, 0.4335], ["Ge", 0.463, 0.9954, 0.4341], ["Ge", 0.7808, 0.2569, 0.4358], ["Ge", 0.4797, 0.4602, 0.436], ["Ge", 0.7508, 0.7614, 0.4402], ["Ge", 0.115, 0.3757, 0.3845], ["Ge", 0.3673, 0.1283, 0.3877], ["Ge", 0.1177, 0.863, 0.3955], ["Ge", 0.3832, 0.6178, 0.3935], ["Ge", 0.6264, 0.3614, 0.3937], ["Ge", 0.886, 0.1181, 0.3933], ["Ge", 0.6174, 0.8795, 0.3966], ["Ge", 0.8626, 0.6253, 0.3937], ["Ge", 0.9979, 0.2425, 0.3454], ["Ge", 0.2402, 0.9954, 0.3489], ["Ge", 0.9926, 0.745, 0.3491], ["Ge", 0.2511, 0.5038, 0.3474], ["Ge", 0.5004, 0.2478, 0.3467], ["Ge", 0.749, 0.9979, 0.3504], ["Ge", 0.5012, 0.7499, 0.3494], ["Ge", 0.7429, 0.4968, 0.3491], ["Ge", 0.125, 0.125, 0.3043], ["Ge", 0.375, 0.375, 0.3043], ["Ge", 0.125, 0.625, 0.3043], ["Ge", 0.375, 0.875, 0.3043], ["Ge", 0.625, 0.125, 0.3043], ["Ge", 0.875, 0.375, 0.3043], ["Ge", 0.625, 0.625, 0.3043], ["Ge", 0.875, 0.875, 0.3043], ["Ge", 0.0, 0.0, 0.2608], ["Ge", 0.25, 0.25, 0.2608], ["Ge", 0.0, 0.5, 0.2608], ["Ge", 0.25, 0.75, 0.2608], ["Ge", 0.5, 0.0, 0.2608], ["Ge", 0.75, 0.25, 0.2608], ["Ge", 0.5, 0.5, 0.2608], ["Ge", 0.75, 0.75, 0.2608], ["Ge", 0.125, 0.375, 0.2174], ["Ge", 0.375, 0.125, 0.2174], ["Ge", 0.125, 0.875, 0.2174], ["Ge", 0.375, 0.625, 0.2174], ["Ge", 0.625, 0.375, 0.2174], ["Ge", 0.875, 0.125, 0.2174], ["Ge", 0.625, 0.875, 0.2174], ["Ge", 0.875, 0.625, 0.2174], ["Ge", 0.0, 0.25, 0.1739], ["Ge", 0.25, 0.0, 0.1739], ["Ge", 0.0, 0.75, 0.1739], ["Ge", 0.25, 0.5, 0.1739], ["Ge", 0.5, 0.25, 0.1739], ["Ge", 0.75, 0.0, 0.1739], ["Ge", 0.5, 0.75, 0.1739], ["Ge", 0.75, 0.5, 0.1739], ["Ge", 0.125, 0.125, 0.1304], ["Ge", 0.375, 0.375, 0.1304], ["Ge", 0.125, 0.625, 0.1304], ["Ge", 0.375, 0.875, 0.1304], ["Ge", 0.625, 0.125, 0.1304], ["Ge", 0.875, 0.375, 0.1304], ["Ge", 0.625, 0.625, 0.1304], ["Ge", 0.875, 0.875, 0.1304], ["Ge", 0.0026, 0.9963, 0.0838], ["Ge", 0.256, 0.2478, 0.0892], ["Ge", 0.9971, 0.505, 0.0874], ["Ge", 0.2498, 0.7531, 0.0858], ["Ge", 0.4974, 0.9987, 0.0865], ["Ge", 0.7544, 0.2481, 0.0856], ["Ge", 0.5011, 0.4985, 0.0865], ["Ge", 0.7527, 0.7516, 0.0854], ["Ge", 0.1387, 0.383, 0.0501], ["Ge", 0.37, 0.1235, 0.0437], ["Ge", 0.1325, 0.8756, 0.0379], ["Ge", 0.3863, 0.6352, 0.0436], ["Ge", 0.6289, 0.3764, 0.0429], ["Ge", 0.8827, 0.1276, 0.0395], ["Ge", 0.6298, 0.8826, 0.0424], ["Ge", 0.8763, 0.6265, 0.0401], ["Ge", 0.0026, 0.2858, 0.0072], ["Ge", 0.2381, 0.0254, 0.9946], ["Ge", 0.025, 0.7264, 0.9966], ["Ge", 0.2447, 0.5191, 0.0054], ["Ge", 0.5203, 0.2274, 0.0044], ["Ge", 0.7312, 0.0243, 0.9976], ["Ge", 0.5296, 0.7374, 0.999], ["Ge", 0.736, 0.5127, 0.9986], ["Ga", 0.882, 0.5316, 0.8178], ["O", 0.6426, 0.2483, 0.6], ["Ga", 0.1016, 0.1833, 0.7107], ["Ga", 0.258, 0.776, 0.862], ["Ga", 0.625, 0.8455, 0.6514], ["O", 0.6009, 0.7139, 0.7588], ["O", 0.9749, 0.8426, 0.6691], ["O", 0.4261, 0.8753, 0.7676], ["O", 0.4101, 0.1946, 0.6371], ["Ga", 0.1604, 0.3884, 0.6546], ["O", 0.0151, 0.4774, 0.5367], ["O", 0.7577, 0.475, 0.9448], ["Ga", 0.3988, 0.0043, 0.5258], ["Ga", 0.1374, 0.5641, 0.507], ["O", 0.7475, 0.1598, 0.477], ["O", 0.4776, 0.7756, 0.9488], ["O", 0.3627, 0.6321, 0.7323], ["O", 0.8765, 0.3289, 0.6006], ["O", 0.0914, 0.2132, 0.5518], ["Ga", 0.9097, 0.4027, 0.9384], ["O", 0.1368, 0.501, 0.6972], ["Hf", 0.6059, 0.8889, 0.7632], ["Ga", 0.421, 0.4321, 0.5285], ["O", 0.3535, 0.9921, 0.9606], ["Hf", 0.3218, 0.7087, 0.5394], ["Ga", 0.7447, 0.7512, 0.8489], ["O", 0.5704, 0.0474, 0.7984], ["O", 0.3621, 0.9386, 0.657], ["Ga", 0.9827, 0.9918, 0.6449], ["Ga", 0.7194, 0.3971, 0.5892], ["Ga", 0.1149, 0.0068, 0.8719], ["O", 0.134, 0.6117, 0.9825], ["O", 0.8048, 0.3578, 0.6874], ["O", 0.1911, 0.2876, 0.8051], ["O", 0.4622, 0.0801, 0.5716], ["O", 0.364, 0.2812, 0.5419], ["N", 0.4371, 0.6437, 0.6541], ["Ga", 0.1534, 0.5382, 0.9214], ["N", 0.6806, 0.5086, 0.6333], ["Hf", 0.5181, 0.3542, 0.8341], ["Ga", 0.0488, 0.2034, 0.7929], ["Ga", 0.3875, 0.2742, 0.6863], ["Ga", 0.9807, 0.7008, 0.8987], ["O", 0.3505, 0.8912, 0.4438], ["Ga", 0.5074, 0.6717, 0.9035], ["O", 0.2435, 0.8628, 0.7254], ["O", 0.3964, 0.1127, 0.729], ["O", 0.9145, 0.6358, 0.7001], ["Ga", 0.3022, 0.5681, 0.6826], ["Ga", 0.7264, 0.1056, 0.6097], ["Ga", 0.5773, 0.8016, 0.549], ["O", 0.7654, 0.9514, 0.9528], ["O", 0.6765, 0.9058, 0.527], ["O", 0.0636, 0.9254, 0.8291], ["O", 0.9479, 0.6288, 0.6218], ["Ga", 0.6626, 0.5647, 0.7742], ["Ga", 0.4735, 0.2567, 0.5872], ["Ga", 0.6154, 0.006, 0.8501], ["O", 0.5122, 0.6414, 0.5494], ["O", 0.1248, 0.111, 0.974], ["O", 0.8625, 0.8202, 0.8795], ["Ga", 0.3975, 0.9115, 0.9151], ["O", 0.7496, 0.7601, 0.6704], ["Ga", 0.5176, 0.6674, 0.7097], ["N", 0.5108, 0.5067, 0.8989], ["O", 0.7443, 0.4912, 0.5461], ["Ga", 0.8952, 0.2621, 0.6529], ["O", 0.8864, 0.3887, 0.9968], ["Ga", 0.6474, 0.4148, 0.682], ["N", 0.3802, 0.2915, 0.8792], ["Hf", 0.7911, 0.0208, 0.5104], ["O", 0.755, 0.0662, 0.8703], ["Ga", 0.1361, 0.5689, 0.8307], ["O", 0.7547, 0.186, 0.7427], ["Ga", 0.1097, 0.9478, 0.7389], ["Ga", 0.0138, 0.344, 0.5692], ["Ga", 0.5388, 0.5915, 0.6092], ["O", 0.0426, 0.9756, 0.5948], ["O", 0.5304, 0.836, 0.6982], ["O", 0.6222, 0.1288, 0.9812], ["N", 0.8408, 0.0979, 0.6556], ["O", 0.1992, 0.6875, 0.6586], ["O", 0.2907, 0.5275, 0.5285], ["O", 0.5037, 0.0268, 0.8921], ["O", 0.2381, 0.7201, 0.4842], ["O", 0.6211, 0.5362, 0.7175], ["O", 0.9751, 0.773, 0.9493], ["Ga", 0.0769, 0.0444, 0.5478], ["O", 0.6947, 0.6902, 0.4839], ["Ga", 0.8398, 0.3229, 0.7446], ["O", 0.3106, 0.7998, 0.5885], ["O", 0.2446, 0.2768, 0.7173], ["O", 0.1866, 0.4587, 0.8699], ["O", 0.0731, 0.0352, 0.6901], ["O", 0.4287, 0.263, 0.7889], ["O", 0.6138, 0.2705, 0.8842], ["N", 0.5317, 0.4642, 0.4876], ["Ga", 0.6785, 0.5076, 0.8965], ["O", 0.6218, 0.6195, 0.9847], ["O", 0.077, 0.5561, 0.4571], ["O", 0.4585, 0.2722, 0.9558], ["O", 0.8138, 0.0833, 0.5644], ["Ga", 0.04, 0.6914, 0.6658], ["N", 0.1461, 0.0935, 0.7641], ["O", 0.844, 0.8867, 0.4592], ["O", 0.5519, 0.5012, 0.808], ["O", 0.4355, 0.847, 0.5243], ["O", 0.2804, 0.4727, 0.9521], ["O", 0.251, 0.9265, 0.8844], ["O", 0.783, 0.9141, 0.7351], ["O", 0.1764, 0.2256, 0.47], ["O", 0.6548, 0.2691, 0.8078], ["O", 0.6028, 0.0375, 0.7205], ["Hf", 0.7852, 0.2485, 0.8584], ["O", 0.0599, 0.2611, 0.659], ["Ga", 0.2887, 0.1913, 0.7676], ["O", 0.5422, 0.3026, 0.7038], ["O", 0.4965, 0.425, 0.5812], ["Ga", 0.4504, 0.0384, 0.6256], ["Ga", 0.2342, 0.2097, 0.5207], ["Ga", 0.8043, 0.6138, 0.6535], ["Ga", 0.8442, 0.9638, 0.905], ["Ga", 0.4066, 0.4034, 0.9229], ["O", 0.5993, 0.764, 0.6039], ["O", 0.8027, 0.4559, 0.7728], ["Ga", 0.7615, 0.0588, 0.7068], ["O", 0.6685, 0.6726, 0.8899], ["O", 0.7905, 0.4405, 0.8603], ["O", 0.6516, 0.8631, 0.826], ["O", 0.4707, 0.0699, 0.4813], ["O", 0.8876, 0.2587, 0.9104], ["O", 0.9187, 0.2231, 0.8224], ["Hf", 0.5722, 0.182, 0.758], ["Ga", 0.0402, 0.7807, 0.8078], ["O", 0.4175, 0.7812, 0.8758], ["O", 0.2375, 0.0459, 0.53], ["O", 0.9922, 0.0246, 0.9097], ["O", 0.613, 0.0014, 0.6325], ["O", 0.0486, 0.499, 0.7894], ["Ga", 0.6438, 0.558, 0.5113], ["O", 0.7745, 0.652, 0.8065], ["O", 0.0072, 0.8231, 0.7534], ["Ga", 0.2276, 0.2973, 0.8598], ["O", 0.0588, 0.3176, 0.9554], ["Ga", 0.8754, 0.7968, 0.7133], ["O", 0.9902, 0.5345, 0.9194], ["Ga", 0.0465, 0.5777, 0.5821], ["Ga", 0.3336, 0.7779, 0.6413], ["Ga", 0.3087, 0.7565, 0.7649], ["O", 0.1655, 0.6887, 0.8986], ["Ga", 0.3879, 0.9508, 0.7156], ["O", 0.3222, 0.4129, 0.6597], ["Ga", 0.0828, 0.4282, 0.7426], ["O", 0.8773, 0.372, 0.4543], ["O", 0.3507, 0.3764, 0.4477], ["Ga", 0.0396, 0.1757, 0.9267], ["N", 0.0013, 0.2875, 0.7421], ["O", 0.1376, 0.172, 0.8797], ["Ga", 0.488, 0.1847, 0.9065], ["N", 0.9894, 0.6494, 0.8424], ["N", 0.2131, 0.7139, 0.8103], ["O", 0.1332, 0.676, 0.5508], ["O", 0.111, 0.4388, 0.605], ["O", 0.9807, 0.0138, 0.5001]]}, "definitions": "The barrier for holes is the channel's valence edge less the insulator's, and that for electrons is the insulator's conduction edge less the channel's. By our own rule, the glass's valence edge passes over one filled level for every 20 anions, which in oxides usually puts it 0.2 to 0.7 eV under the highest, and with nitrogen can put it further. Its conduction edge passes over up to as many empty levels that are spread over fewer than ten atoms.", "run_times": ["r²SCAN and HSE06 on the channel's crystal in our DFT code (8 atoms): 44 s on 16 vCPUs (Intel Xeon).", "melt, quench and vibrations of the glass with PET-MAD, 6 runs (124 atoms): 2,053 to 2,212 s each on 4 vCPUs (AMD EPYC).", "r²SCAN relaxation of the glass in our DFT code, 6 runs (124 atoms): 261 to 579 s each on 16 vCPUs (AMD EPYC, Intel Xeon).", "levels of the glass in our DFT code, once with HSE06 and twice with dielectric-dependent PBE0, 6 runs (124 atoms): 468 to 826 s each on 16 vCPUs (AMD EPYC, Intel Xeon).", "melt and quench of the insulator on the channel with PET-MAD, 10 runs (252 atoms): 632 to 1,482 s each on 16 vCPUs (AMD EPYC, Intel Xeon).", "r²SCAN relaxation of the stack in our DFT code, 10 runs (252 atoms): 307 to 1,088 s each on 16 vCPUs (AMD EPYC, Intel Xeon)."]}